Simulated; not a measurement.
{"formula": "KPa2S3", "space_group": "P6_3/mmc", "property": "band gap", "method": {"name": "HSE06, without phonons or spin–orbit coupling", "program": "dft", "known_error": "In our tests HSE06 left no gap in two magnets that are measured to have one of about 1 eV or more."}, "notes": ["The calculation keeps the crystal's symmetry, so it could miss a gap that needs orbitals or charges to order, or atoms to pair.", "The remaining notes are on the crystal's structure and ground state.", "Few compounds of Pa have been made, so a missing competing phase is likelier than usual.", "A partly filled 5f shell has several states in r²SCAN, and a calculation can end in one that is up to 0.1 eV per atom above the lowest, with another gap and another ranking of the magnetic orders. In our tests, r²SCAN's volumes for metals with moments on uranium, plutonium or americium ran from 6% too small to 15% too large.", "The ground state's moments on protactinium are the spins alone, without the orbital moments that spin–orbit coupling brings. The real moments on protactinium, and their order, may be quite different, and in many such metals they vanish.", "DFT can miss strong correlation in the 5f bands of protactinium, so the real states at the Fermi level may be quite different."], "caution": "Some of these results are doubtful; see the notes after them.", "values": {"band_gap_eV": 0.0, "sizes_of_the_largest_moments_within_atomic_spheres_μB": {"Pa": 0.1}}, "structure": {"cell": {"a": 3.98, "c": 20.996}, "sites": [["K", "2b", 0, 0, 0.25], ["Pa", "4f", "1/3", "2/3", 0.0686], ["S", "2a", 0, 0, 0], ["S", "4f", "1/3", "2/3", 0.6454]], "relaxed_in": "r²SCAN", "starting_structure": "a guess, made by putting other elements into another crystal's structure, and relaxing or resizing it with learned potentials"}, "ground_state": {"method": "r²SCAN", "program": "dft", "energy_above_hull_meV_per_atom": 0, "band_gap_eV": 0.0, "band_gap_with_spin_orbit_eV": 0.0, "magnetic_order": "ferromagnetic", "kind_of_order_is_decided_in_this_method": false}, "notes_on_the_results": {"notes": ["Neither spin has a gap at the Fermi level in HSE06.", "The moments change markedly in HSE06: one on Pa is 0.10 μB, against 0.36 μB in r²SCAN.", "HSE06's run for the gap ends with other moments than the ground state's: the net moment per formula unit goes from 0.94 to 0.30 μB.", "The remaining notes are on the crystal's structure and ground state.", "The magnetic order is undecided, since the lowest states are too close to rank with confidence. DFT often gives a metal weak moments that the real one lacks, so this one's may not be real.", "Spin–orbit coupling takes the ground state's largest spin moment from 0.21 to 0.09 μB."]}, "run_times": {"this_property": ["HSE06 single point with band energies (12 atoms, 98 k-points, bands at 9 k-points, spin-polarised): 17 min on 16 vCPUs (Intel Xeon).", "HSE06 single point with band energies (12 atoms, 98 k-points, bands at 9 k-points, spin-polarised): 8.6 min on 32 vCPUs (Intel Xeon).", "PBEsol+U single point, 5 runs (12 atoms, 16 k-points, spin-polarised): 17 s to 6.4 min each on 4 vCPUs (Intel Xeon), summing to 14 min.", "PBEsol+U search for the lowest filling of the orbitals (12 atoms, 16 k-points, spin-polarised, light settings): 6.8 min on 4 vCPUs (Intel Xeon).", "Together these used 10 vCPU-hours."]}}